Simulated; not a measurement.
{"formula": "HgSnSe", "space_group": "Cmcm", "property": "band gap", "method": {"name": "HSE06, without phonons or spin–orbit coupling, but for the values that name the coupling", "program": "dft", "known_error": "In our tests HSE06 closed several narrow gaps, of up to 0.3 eV, and an optical one of 0.75 eV. A zero can also be false where the real crystal has a lower symmetry."}, "notes": ["The calculation keeps the crystal's symmetry, so it could miss a gap that needs orbitals or charges to order, or atoms to pair."], "structure": {"cell": {"a": 4.089, "b": 13.084, "c": 6.114}, "sites": [["Hg", "4a", 0, 0, 0], ["Sn", "4c", 0, 0.3337, 0.25], ["Se", "4c", 0, 0.6942, 0.25]], "relaxed_in": "r²SCAN+rVV10", "starting_structure": "a calculated one from the Alexandria database"}, "values": {"band_gap_eV": 0.0, "band_gap_with_spin_orbit_eV": 0.0}, "ground_state": {"method": "r²SCAN+rVV10", "program": "dft", "energy_above_hull_meV_per_atom": 67, "band_gap_eV": 0.0, "band_gap_with_spin_orbit_eV": 0.0, "magnetic_order": "none"}, "notes_on_the_results": {"notes": ["The valence and conduction bands overlap, by at least 0.45 eV.", "When HSE06 is made self-consistent with spin–orbit coupling, any gap is still under 0.05 eV.", "The remaining notes are on the crystal's structure and ground state.", "Another structure of this formula, one from Alexandria in space group Cmme, lies 24 meV per atom below the crystal."]}, "run_times": {"this_property": ["HSE06 single point with band energies (6 atoms, 135 k-points, bands at 5 k-points): 28 s on 16 vCPUs (AMD EPYC).", "HSE06+SOC single point with band energies (6 atoms, 135 k-points, bands at 2 k-points): 93 s on 32 vCPUs (AMD EPYC).", "Together these used 57 vCPU-minutes."]}}